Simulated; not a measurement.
{"formula": "In2GeS", "space_group": "I-42d", "property": "refractive index and optical absorption", "method": {"name": "r²SCAN+rVV10 by independent particles, moved to HSE06's gap, without excitons, local fields, phonons or spin–orbit coupling", "program": "dft", "known_error": "In our tests on 54 crystals with direct gaps over 1.2 eV, it missed the refractive index measured below the gap by 3% on average, while Abbe numbers were about a quarter too high, and absorption near the edge was often only half the measured."}, "caution": "The crystal's structure or ground state is in some doubt; see the notes after the results.", "values": {"refractive_index_at_long_wavelengths": 3.34, "electronic_permittivity": 11.2, "refractive_index_at_589_nm": 4.08, "refractive_index_at_589_nm_by_polarisation": {"across c": 3.94, "along c": 4.35}, "birefringence_at_long_wavelengths": 0.181, "birefringence_at_589_nm": 0.409, "abbe_number": null, "onset_of_direct_absorption_at_1_per_μm_eV": 0.79, "onset_above_band_gap_eV": 0.1, "onset_of_direct_absorption_at_10_per_μm_eV": 1.93, "direct_absorption_at_589_nm_per_μm": 15, "efficiency_of_an_ideal_solar_cell_0.5_μm_thick_by_direct_absorption_percent": 21.1}, "structure": {"cell": {"a": 5.978, "c": 12.266}, "sites": [["In", "8d", 0.2424, 0.25, 0.125], ["Ge", "4a", 0, 0, 0], ["S", "4b", 0, 0, 0.5]], "relaxed_in": "r²SCAN+rVV10", "starting_structure": "a calculated one from the Alexandria database"}, "ground_state": {"method": "r²SCAN+rVV10", "program": "dft", "energy_above_hull_meV_per_atom": 33, "magnetic_order": "none"}, "notes_on_the_results": {"notes": ["Every transition is moved up by 0.29 eV, which makes the least direct gap 0.69 eV, as in HSE06. That is also its band gap.", "The transition across r²SCAN+rVV10's least direct gap, at Γ, is allowed: its Kane energy 2|p|²/m is 3.8 eV, as a mean over polarisations (0.00 across c and 11 along c). Another strong transition lies only 0.07 eV higher, and isn't counted.", "The polarisations' onsets lie close together: their spread, from where one reaches 1 per μm to where all do, is 0.07 eV.", "Up to 8 eV, the mean ε₂, smoothed, has peaks of 12 at 2.4 eV, 11 at 3.8 eV and 13 at 4.5 eV.", "Light of 589 nm lies above the direct gap, so the index there is the real part of a complex one, which we haven't tested and which can change fast with the wavelength. The mean index doesn't rise from 656 nm to 486, where it is 3.93 and 3.54, so it has no Abbe number.", "Sunlight (AM1.5G) offers 60.9 mA/cm² above the band gap of 0.69 eV, of which a film 500 nm thick on a mirror, with no reflection at its front, absorbs 55.2. With only the radiative loss of a perfect absorber with that gap, a film's efficiency would be 21.1%.", "The onsets share the error of HSE06's gap. In our tests on 27 semiconductors to which it gave under 1 eV, HSE06 missed the measured gap by 0.2 eV on average.", "The remaining notes are on the crystal's structure and ground state.", "In r²SCAN+rVV10, a gap as narrow as this crystal's is often half the real one, or less."]}, "run_times": {"this_property": ["HSE06 single point with band energies (8 atoms, 75 k-points, bands at 1 k-point): 58 s on 16 vCPUs (Intel Xeon).", "r²SCAN+rVV10 single point with independent-particle optics, 2 runs (8 atoms, 147 k-points): 43 s (1 k-point for the optics, 11 empty bands) and 5.1 min (40 empty bands) on 4 vCPUs (Intel Xeon).", "Together these used 39 vCPU-minutes."]}}